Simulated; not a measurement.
{"step": "CH3CH2CH* → CH3CH2C* + H*", "face": "θ-CuAl₂(101)", "about": "Part of a network of reactions for the thermal atomic layer deposition of CuAl2 on itself. The slab was cut from the crystal at rev-vdW-DF2's lattice (a = 6.044, c = 4.870 Å), and is 6.3 Å thick, with its lowest 42% of atoms held and Al and Cu outermost. In rev-vdW-DF2 its surface energy is 20% above that of the lowest face that was tried, (001), at chemical potentials midway between those of the film's equilibria with its two neighbouring solids. In rev-vdW-DF2's tests of this slab with Cl, CO and an adatom, a finer k-mesh than the energies' moved an energy of adsorption by up to 0.03 eV (2.5%), a wider cell (where the site was the same) by 0.01 eV (1.1%), and more held layers by 0.11 eV (10.4%), where the percentages are of those energies' mean size. By rev-vdW-DF2's static energies this ending would take up more Al even at the film's Al-poor limit, so a lone fragment here binds to a face that would probably be partly covered. The film is taken to be this form of the crystal, though it may grow in another, or be amorphous.", "method": "Plane-wave PAW DFT in our DFT code. rev-vdW-DF2 made the structures and vibrations, from starts that learned potentials proposed, and r²SCAN+rVV10, optB88-vdW and RPBE are single points on those structures. optB88-vdW is close kin to rev-vdW-DF2, so their agreement shows little, and RPBE has no dispersion, so it binds large fragments too weakly. A star marks what is adsorbed. Each fragment is alone in its cell on a clean face, where a film that grows is crowded and rough. Energies are electronic, with no zero-point energy unless they say so. The slab is Al48Cu24, with its lowest 30 atoms held, in a cell of 1.41 nm² by 25 Å, with a dipole correction. Its k-mesh is 2×2 shifted for structures and 3×3 shifted for energies, which are extrapolated from a Gaussian smearing of 0.2 eV. Each energy had a search for lower electronic states. rev-vdW-DF2's also tested for a magnet, and the other methods have spin only where it found one. Wavenumbers are with the slab held still, so by the reduced mass the stretch of a bond to one of its atoms is too low, by up to about half where that atom is much the lighter. Reactants and products are each at their lowest found, and apart, from runs that aren't among those timed here. Atoms count as bonded within 1.22 times the sum of their covalent radii plus 0.1 Å, and hollows of different stacking aren't told apart.", "search": "The learned potential PET-MAD began 18 scans and 40 guesses with the bonds half made, and refined the lowest, which it also tried at 24 other places. Another learned potential climbed from 32 copies of the lowest tops. DFT tried 4 of the lowest paths, and a lower one may exist. Moves between sites and conformers are taken to be faster than the step. One calculator jumped between all these structures, which is the likely cause of any warning on its trajectory's energy.", "known_errors": ["Against 15 barriers of small molecules on Ru, Rh, Ir and NiAl, derived from measurements (three are those of functionals that match molecular beams, one of them RPBE), the mean absolute error was 0.41 eV (46% of the mean size) in rev-vdW-DF2, 0.50 (55%) in r²SCAN+rVV10, 0.35 (39%) in optB88-vdW and 0.16 (18%) in RPBE. On average rev-vdW-DF2 put the 7 from the gas 0.56 eV (77%) too low, the 5 splittings on the surface 0.29 eV (31%) too low and the 3 recombinations 0.28 eV (22%) too high. In rev-vdW-DF2, 29 differences between them of over 0.2 eV (0.87 on average) were 58% off, and 86% had the right sign. So rev-vdW-DF2 missed our pass mark (0.2 eV and 25%, with differences under 50% off and 85% right in sign). RPBE met it. Trends between faces are barely tested. No measured case had a halogen, a precursor or a large ligand, or was on Mo or a silicide.", "A random 162 steps were searched again on PET-MAD alone, about three times as hard and from another seed. In rev-vdW-DF2 its top was over 0.1 eV lower (about 14% of a typical barrier) in 24, and that much higher in 11. Only 10 of the lower ones were converged saddles that lead to the products, and those were at most 0.5 eV lower.", "As a test of the program alone, VASP made r²SCAN+rVV10 single points on the same structures for 1099 steps of smaller fragments without spin. Its barriers differed from our DFT code's by a mean 0.004 eV (0.6% of their mean size), and by at most 0.03."], "outcome": "The top is a saddle that was converged on DFT's forces, with a negative curvature along its mode. DFT relaxations from its two sides gave the structures before and after it. Those could stop at 0.05 eV/Å, so either may be a shelf and no true minimum.", "top_above_the_reactants_eV": {"rev-vdW-DF2": 1.15, "r²SCAN+rVV10": 1.11, "optB88-vdW": 1.2, "RPBE": 1.22, "range": "0.11 eV, 9% of their mean size (0.09 eV without RPBE)"}, "reaction_energy_eV": {"rev-vdW-DF2": 0.41, "r²SCAN+rVV10": 0.33, "optB88-vdW": 0.41, "RPBE": 0.43, "range": "0.10 eV, 25% of their mean size (0.08 eV without RPBE)", "signs": "agree"}, "rates": {"about": "By transition-state theory, at kT/h over the highest in free energy of the top and the two sides, with no tunnelling, diffusion or count of equivalent paths. Where two fragments meet, a constant is per site, and is to be multiplied by both coverages. The adsorbate's atoms vibrate harmonically on a rigid slab, with imaginary modes and those under 50 cm⁻¹ raised to that, which understates the entropy of what is loosely bound.", "°C": [200, 300, 400], "forward": {"rev-vdW-DF2_zero_point_change_to_the_top_eV": -0.13, "rev-vdW-DF2_prefactor_over_the_top_at_300_°C_per_s": "5.4e+12", "log10_rate_constant_per_s": {"rev-vdW-DF2": [1.8, 3.7, 5.1], "r²SCAN+rVV10": [2.3, 4.1, 5.5], "optB88-vdW": [1.3, 3.3, 4.8], "RPBE": [1.0, 3.1, 4.6], "range": [1.3, 1.0, 0.9], "range_without_RPBE": [1.0, 0.8, 0.7]}}, "backward": {"rev-vdW-DF2_zero_point_change_to_the_top_eV": -0.02, "rev-vdW-DF2_prefactor_over_the_top_at_300_°C_per_s": "7.5e+12", "log10_rate_constant_per_s": {"rev-vdW-DF2": [5.2, 6.6, 7.5], "r²SCAN+rVV10": [4.8, 6.3, 7.3], "optB88-vdW": [4.6, 6.1, 7.2], "RPBE": [4.6, 6.1, 7.2], "range": [0.6, 0.5, 0.3], "range_without_RPBE": [0.6, 0.5, 0.3]}}}, "in_rev-vdW-DF2": {"apart": {"CH3CH2CH*": "C to 2 Al and 1 Cu", "CH3CH2C*": "C to 2 Al and 1 Cu", "H*": "H to 1 Al and 1 Cu"}, "along_the_path": {"before": {"eV_against_the_top_on_the_structures_mesh": -0.66, "parting_C1–H2_Å": 1.14, "bonded": "C to 2 Al and 1 Cu; H to 1 Cu"}, "top": {"eV_against_the_top_on_the_structures_mesh": 0.0, "parting_C1–H2_Å": 1.73, "bonded": "C to 2 Al and 1 Cu; H to 1 Cu"}, "after": {"eV_against_the_top_on_the_structures_mesh": -0.62, "parting_C1–H2_Å": 2.81, "bonded": "C to 2 Al and 1 Cu; H to 1 Al and 1 Cu"}}, "at_the_top": {"bonds_to_the_slab_Å": {"C1–Al(s)": [2.01, 2.01], "C1–Cu(s)": [2.02], "H2–Cu(s)": [1.54]}, "own_bonds_Å": {"C1–C3": 1.52, "C3–H4": 1.11, "C3–H5": 1.1, "C3–C6": 1.53, "C6–H7": 1.1, "C6–H8": 1.1, "C6–H9": 1.1}, "bader_charge_e": -1.52, "bader_charges_e": {"C1": -1.45, "H2": -0.13, "C3": 0.08, "H4": -0.01, "H5": -0.01, "C6": 0.02, "H7": -0.0, "H8": -0.02, "H9": -0.01}, "work_function_eV": {"clean": 4.6, "with_it": 4.35}, "d_band_centre_of_the_bonded_atoms_when_clean_eV": -3.3, "largest_move_of_a_slab_atom_Å": 0.24, "wavenumbers_cm-1": "972i 67 97 133 215 261 373 396 495 540 773 897 1030 1045 1068 1238 1279 1354 1422 1434 1442 1785 2887 2918 2918 2982 3001", "structure_Å": "C1 0.00 0.00 0.91; H2 -0.60 1.62 1.02; C3 -0.20 -0.14 2.42; H4 -1.26 0.09 2.67; H5 0.41 0.60 2.96; C6 0.14 -1.54 2.93; H7 -0.02 -1.61 4.01; H8 -0.48 -2.31 2.44; H9 1.20 -1.79 2.72; Al(s) -1.00 -1.00 -0.52; Cu(s) 0.16 1.60 -0.31; Al(s) 1.72 -0.47 -0.02"}}, "run_times": ["a search for a fragment's poses with the learned potential PET-MAD (81 atoms): 558 s on 16 vCPUs (Intel Xeon).", "a search for a step's saddles with the learned potential PET-MAD (81 atoms): 466 s on 16 vCPUs (Intel Xeon).", "rev-vdW-DF2 search for a saddle and its ends in our DFT code, with the learned potential PET-MAD choosing the steps, 2 runs (81 atoms): 516 to 841 s each on 16 vCPUs (AMD EPYC, Intel Xeon).", "rev-vdW-DF2 relaxation of a slab in our DFT code (72 atoms): 53 s on 16 vCPUs (Intel Xeon).", "rev-vdW-DF2 single point on a slab in our DFT code, with a search for lower electronic states, 3 runs (72 to 81 atoms): 18 to 295 s each on 16 vCPUs (AMD EPYC, Intel Xeon).", "r²SCAN+rVV10 single point on a slab in our DFT code, with a search for lower electronic states, 2 runs (72 to 81 atoms): 229 to 322 s each on 16 vCPUs (Intel Xeon).", "optB88-vdW single point on a slab in our DFT code, with a search for lower electronic states, 2 runs (72 to 81 atoms): 32 to 46 s each on 16 vCPUs (AMD EPYC, Intel Xeon).", "RPBE single point on a slab in our DFT code, with a search for lower electronic states, 2 runs (72 to 81 atoms): 27 to 74 s each on 16 vCPUs (AMD EPYC, Intel Xeon).", "searches for saddles and their ends with a learned potential, and not DFT (81 atoms): 17 s on one shared H100.", "rev-vdW-DF2 force constants of an adsorbate by finite differences in our DFT code, 2 runs (81 atoms): 289 to 747 s each on 16 vCPUs (AMD EPYC, Intel Xeon)."]}